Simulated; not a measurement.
{"formula": "CaPd4CuGa2", "space_group": "R-3m", "property": "Bader charges", "method": {"name": "r²SCAN, with Bader's analysis of the density", "program": "our DFT code", "known_error": "In our tests on over 100 crystals, our DFT code's and VASP's mean charges of an element differed by 0.01 e in the median, and by about 0.3 e at most, in perchlorates, where our DFT code's match a calculation with all the electrons."}, "notes": ["Sites are numbered by element in the order of the structure's list, and are given only where an element's atoms differ by 0.05 e or more.", "A Bader charge is not an oxidation state: in a salt it's usually smaller, and in an alloy it also counts how the atoms share the space.", "Our own script averages the atoms' charges, and gives any maximum of the density on a bond between two like atoms of a non-metal or metalloid to those atoms.", "Electrons between the atoms, as in an electride, count as an atom's unless the density has a maximum there."], "structure": {"cell": {"a": 4.264, "c": 25.291}, "sites": [["Ca", "3a", 0, 0, 0], ["Pd", "6c", 0, 0, 0.1296], ["Pd", "6c", 0, 0, 0.4022], ["Cu", "3b", 0, 0, 0.5], ["Ga", "6c", 0, 0, 0.2366]], "relaxed_in": "r²SCAN", "starting_structure": "a calculated one from the Alexandria database"}, "values": {"mean_charges_e": {"Ca": 1.4, "Pd": -0.64, "Cu": 0.24, "Ga": 0.45}, "charges_of_unlike_sites_e": {"Pd1": -0.45, "Pd2": -0.82}, "mean_basin_volumes_Å3": {"Ca": 13.8, "Pd": 19.9, "Cu": 10.9, "Ga": 14.2}}, "ground_state": {"method": "r²SCAN", "program": "our DFT code", "energy_above_hull_meV_per_atom": 88, "magnetic_order": "none"}, "run_times": {"this_property": ["Our DFT code, r²SCAN single point with Bader charges (8 atoms, 722 k-points): 31 s on 4 vCPUs (Intel Xeon)."]}}